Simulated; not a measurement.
{"formula": "CeIr2Si2", "space_group": "P4/nmm", "property": "altermagnetism and spin splitting", "method": {"name": "r²SCAN", "program": "dft", "known_error": "Its classing of a given order agreed with a second analysis for all 137 antiferromagnets in our tests, so it is as sure as the calculated order and structure."}, "notes": ["The values leave out spin–orbit coupling.", "The remaining notes are on the crystal's structure and ground state.", "r²SCAN leaves the 4f electron of trivalent Ce at the Fermi level, which can make an insulator a metal. A partly filled 4f shell has several states in r²SCAN, and a calculation can end in one that is up to 0.1 eV per atom above the lowest.", "r²SCAN can give a metal moments that are too large, or that the real one lacks, and can choose the wrong order."], "caution": "The crystal's structure or ground state is in some doubt; see the notes after the results.", "values": {"is_altermagnet": false, "largest_spin_moment_within_a_sphere_μB": 0.65}, "structure": {"origin_choice": 2, "cell": {"a": 4.157, "c": 9.859}, "sites": [["Ce", "2c", 0.25, 0.25, 0.2564], ["Ir", "2a", 0.75, 0.25, 0], ["Ir", "2c", 0.25, 0.25, 0.6274], ["Si", "2b", 0.75, 0.25, 0.5], ["Si", "2c", 0.25, 0.25, 0.8708]], "relaxed_in": "r²SCAN", "starting_structure": "a calculated one from the Materials Project"}, "ground_state": {"method": "r²SCAN", "program": "dft", "energy_above_hull_meV_per_atom": 0, "magnetic_order": "antiferromagnetic", "kind_of_order_is_decided_in_this_method": false}, "notes_on_the_results": {"notes": ["In the calculated order, spins are parallel out to 4.16 Å, and opposed in all of the Ce–Ce pairs at 5.63 Å and in none at 5.85 Å. The real crystal's pattern can be another.", "It isn't an altermagnet, since a translation takes one spin's atoms to the other's, which makes the two spins' bands the same at every k-point. None of the orders that were searched is one.", "The remaining notes are on the crystal's structure and ground state.", "The magnetic order is undecided, since the lowest states are too close to rank with confidence."]}}